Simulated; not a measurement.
{"formula": "Pt2CuZn", "space_group": "Fm-3m", "property": "plasma frequency and Fermi velocity", "method": {"name": "r²SCAN", "program": "The DFT code and BoltzTraP2 26.3.1", "known_error": "In our tests on 28 metals, its plasma frequencies missed the measured ones by 13% in the median and were mostly too high, most of all in the magnets Fe and FeSn, at 1.7 and 2.6 times the measured."}, "notes": ["BoltzTraP2 interpolated the bands from 145 irreducible k-points. The sums over the Fermi surface are at 300 K, without spin–orbit coupling. The plasma frequency is Drude's, unscreened. All electrons are taken to have one mean free path λ, which isn't calculated. Correlations that make electrons heavier are left out."], "values": {"plasma_frequency_eV": 5.97, "rms_fermi_velocity_1e5_m_per_s": 10.9, "resistivity_times_mean_free_path_1e-16_ohm_m2": 15.0}, "structure": {"cell": {"a": 6.029}, "sites": [["Pt", "8c", 0.25, 0.25, 0.25], ["Cu", "4a", 0, 0, 0], ["Zn", "4b", 0.5, 0.5, 0.5]], "relaxed_in": "r²SCAN", "starting_structure": "a calculated one from the Alexandria database"}, "ground_state": {"method": "r²SCAN", "program": "dft", "energy_above_hull_meV_per_atom": 1, "magnetic_order": "none"}, "notes_on_the_results": {"notes": ["On their own k-mesh, these sums have 0.16 states per eV and atom at the Fermi level."]}, "run_times": {"this_property": ["r²SCAN single point with band energies, 3 runs (4 atoms, 9×9×9 k-mesh): from 7 s (bands at 56 k-points) to 9 s (bands at 320 k-points) on 4 vCPUs (AMD EPYC), summing to 25 s.", "BoltzTraP2, band interpolation and Boltzmann transport, 2 runs (4 atoms): 8 s (4 bands, 56 irreducible k-points) and 11 s (5 bands, 145 irreducible k-points) on 4 vCPUs (AMD EPYC).", "Together these used 2.9 vCPU-minutes."]}}